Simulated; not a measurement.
{"material": "amorphous La₀.₆Ta₀.₄O₁.₁₆N₀.₅ on 4H-SiC", "family": "amorphous insulators on GaN and silicon carbide", "design": {"channel": "4H-SiC", "host": "La", "guest": "Ta", "share": 0.4, "nitrogen": 0.3}, "what": "one cell of amorphous La₀.₆Ta₀.₄O₁.₁₆N₀.₅", "formula": "La21Ta14N17O41", "method": "Quenched from the melt with the learned potential PET-MAD, which also gave the vibrations, and relaxed with its cell in r²SCAN (our DFT code). The gap with vibrations is from one snapshot, so its difference from the gap at rest is noisy. A gap is at Γ. It passes over one filled level for every 20 anions, and up to as many empty ones that are spread over fewer than ten atoms. The optical permittivity is from r²SCAN in VASP.", "check_against_measurements": {"summary": "Barriers for holes were compared with 18 photoemission values from three groups, mostly of simple oxides on GaN. A change of insulator within one group's values was 0.63 eV off, against 1.03 eV for predicting no change, but among the metal oxides alone it was hardly better than predicting no change. Barriers for electrons failed the same check (1.6 eV off, no better than no change), and oxynitrides, the interface's own dipole and the other properties are unchecked.", "properties": {"barrier for holes": {"bar": "missed, with an error in a change of 0.63 eV, where 0.5 was allowed and predicting no change gives 1.03", "least_change_taken_as_resolved": "0.65 eV"}}, "failed": {"barrier for electrons": "an error in a change of 1.63 eV, against a bar of 0.50 and 1.60 for predicting no change"}}, "known_limit": "Against 12 measured cases on GaN and SiC, ten of this method's conduction edges were within about 0.8 eV, as often high as low. MgO's was about 3 eV too low, and that of an oxide of Al and Ti 1.5 eV too high. So a change in the barrier for electrons between insulators was no better than predicting none.", "caveats": ["By our own rule, a cell is partly crystallised if its cations' strongest Bragg peak is over half a perfect crystal's. Glassy ones have 0.15 to 0.4 of it, and some lie between.", "The hybrid's gaps of these glasses can miss those of real films by about 2 eV either way. Silica's is 9.9 eV against a measured 8.9 (Afanas'ev and Stesmans, 2000), and MgO's barriers on GaN are 2.3 eV for holes and 0.1 for electrons, against a measured 1.2 and 2.8 (Supardan and colleagues, 2019)."], "quench_ps": 14.4, "partly_crystallised": false, "density_g_cm3": 6.9, "optical_permittivity_zz": 4.818, "gap_ev": {"r2scan": 3.089, "hse06": 3.89, "dielectric_dependent_pbe0": 4.305, "dielectric_dependent_pbe0_with_vibrations": 4.083}, "cations": {"La": {"anions_around": 6.714, "median_bond_angstrom": 2.515}, "Ta": {"anions_around": 4.929, "median_bond_angstrom": 1.955}}, "largest_force_left_ev_angstrom": 0.034, "structure_from_learned_potential": {"lattice_angstrom": [[11.497, 0.0, 0.0], [0.0, 11.497, 0.0], [0.0, 0.0, 11.497]], "sites_fractional": [["O", 0.7259, 0.5758, 0.8852], ["La", 0.5071, 0.6987, 0.4535], ["N", 0.5207, 0.0665, 0.7408], ["La", 0.4059, 0.1279, 0.5465], ["O", 0.8735, 0.8873, 0.2857], ["O", 0.9187, 0.1158, 0.2026], ["N", 0.4145, 0.0421, 0.054], ["La", 0.8571, 0.3029, 0.2757], ["La", 0.3462, 0.0373, 0.8526], ["La", 0.5791, 0.2768, 0.775], ["O", 0.4685, 0.9278, 0.4165], ["O", 0.5413, 0.5638, 0.2912], ["Ta", 0.8426, 0.5438, 0.4753], ["La", 0.572, 0.3659, 0.4033], ["O", 0.0098, 0.2054, 0.6967], ["O", 0.5073, 0.4479, 0.0446], ["O", 0.1557, 0.1113, 0.8917], ["Ta", 0.7928, 0.8649, 0.533], ["N", 0.7009, 0.2553, 0.975], ["La", 0.1559, 0.6473, 0.8023], ["Ta", 0.1178, 0.8805, 0.5803], ["O", 0.1224, 0.7227, 0.6145], ["O", 0.8723, 0.4411, 0.1348], ["N", 0.7808, 0.1058, 0.7727], ["O", 0.4886, 0.4708, 0.7776], ["Ta", 0.3743, 0.513, 0.6479], ["N", 0.8837, 0.7148, 0.4689], ["N", 0.6285, 0.9949, 0.1976], ["Ta", 0.6626, 0.9867, 0.7804], ["O", 0.5385, 0.268, 0.5836], ["La", 0.0833, 0.0977, 0.0774], ["La", 0.5577, 0.687, 0.8043], ["La", 0.5413, 0.2281, 0.1061], ["O", 0.2083, 0.4584, 0.3115], ["O", 0.9845, 0.875, 0.0036], ["N", 0.9621, 0.9326, 0.5848], ["O", 0.1688, 0.9037, 0.4283], ["Ta", 0.8223, 0.5098, 0.7705], ["O", 0.405, 0.2759, 0.9034], ["La", 0.9944, 0.0143, 0.793], ["O", 0.2694, 0.2325, 0.6605], ["N", 0.3873, 0.6244, 0.9385], ["La", 0.3772, 0.5639, 0.1972], ["O", 0.1953, 0.9633, 0.6941], ["O", 0.5507, 0.1431, 0.3833], ["Ta", 0.6187, 0.9942, 0.367], ["O", 0.7577, 0.5671, 0.6298], ["O", 0.914, 0.0932, 0.9608], ["N", 0.7602, 0.0225, 0.4674], ["La", 0.8224, 0.2065, 0.5865], ["N", 0.7953, 0.3491, 0.7616], ["O", 0.2054, 0.8283, 0.9309], ["O", 0.4655, 0.4992, 0.5132], ["O", 0.9837, 0.5326, 0.7774], ["La", 0.9917, 0.0247, 0.3646], ["N", 0.2443, 0.2059, 0.4001], ["Ta", 0.8375, 0.2355, 0.8957], ["N", 0.6592, 0.9316, 0.9421], ["N", 0.4033, 0.6698, 0.6617], ["O", 0.0737, 0.6429, 0.9872], ["N", 0.7039, 0.8518, 0.6746], ["La", 0.1401, 0.6233, 0.4286], ["O", 0.9822, 0.3194, 0.9476], ["N", 0.4599, 0.7939, 0.1287], ["Ta", 0.5368, 0.9318, 0.0671], ["N", 0.0181, 0.6862, 0.2212], ["La", 0.148, 0.2956, 0.8179], ["Ta", 0.3864, 0.4417, 0.9312], ["O", 0.1309, 0.2704, 0.1684], ["La", 0.0514, 0.4681, 0.084], ["O", 0.13, 0.926, 0.1821], ["La", 0.6941, 0.5321, 0.1269], ["La", 0.8161, 0.9526, 0.0934], ["O", 0.672, 0.8202, 0.4171], ["O", 0.2653, 0.4718, 0.7981], ["La", 0.315, 0.8862, 0.2723], ["O", 0.965, 0.2112, 0.4386], ["O", 0.4098, 0.3292, 0.2378], ["O", 0.7698, 0.3752, 0.4729], ["O", 0.2446, 0.7287, 0.1354], ["O", 0.4463, 0.8525, 0.8873], ["Ta", 0.2527, 0.3053, 0.2731], ["O", 0.3276, 0.6984, 0.3604], ["O", 0.7707, 0.7283, 0.1471], ["O", 0.2609, 0.4347, 0.0356], ["Ta", 0.0843, 0.7767, 0.0911], ["Ta", 0.8641, 0.7191, 0.283], ["La", 0.1224, 0.3056, 0.535], ["O", 0.2232, 0.4977, 0.5726], ["O", 0.6676, 0.3313, 0.227], ["O", 0.993, 0.4783, 0.4639], ["N", 0.7882, 0.5613, 0.3229], ["Ta", 0.3497, 0.7689, 0.9955]]}, "structure_after_r2scan": {"lattice_angstrom": [[11.524, 0.128, -0.353], [0.128, 11.342, -0.01], [-0.353, -0.01, 11.694]], "sites_fractional": [["O", 0.7233, 0.5875, 0.8713], ["La", 0.5197, 0.6981, 0.464], ["N", 0.5197, 0.0638, 0.7333], ["La", 0.4297, 0.1167, 0.5385], ["O", 0.8657, 0.888, 0.2778], ["O", 0.9263, 0.1188, 0.2056], ["N", 0.4168, 0.0619, 0.0435], ["La", 0.8652, 0.3043, 0.2861], ["La", 0.3402, 0.0649, 0.837], ["La", 0.5767, 0.2804, 0.77], ["O", 0.4758, 0.9325, 0.4103], ["O", 0.543, 0.5634, 0.307], ["Ta", 0.8558, 0.5432, 0.4737], ["La", 0.5796, 0.3658, 0.404], ["O", 0.0071, 0.2038, 0.7013], ["O", 0.4931, 0.4589, 0.0463], ["O", 0.1503, 0.1234, 0.8956], ["Ta", 0.7969, 0.8653, 0.5334], ["N", 0.6935, 0.255, 0.9734], ["La", 0.1462, 0.6427, 0.8182], ["Ta", 0.1175, 0.865, 0.5923], ["O", 0.1208, 0.704, 0.6223], ["O", 0.8757, 0.4335, 0.137], ["N", 0.7751, 0.1092, 0.7742], ["O", 0.4853, 0.4826, 0.7859], ["Ta", 0.3806, 0.5231, 0.644], ["N", 0.8893, 0.7167, 0.4649], ["N", 0.6264, 0.9991, 0.1876], ["Ta", 0.6626, 0.9852, 0.7781], ["O", 0.5729, 0.2523, 0.5778], ["La", 0.082, 0.096, 0.0784], ["La", 0.5435, 0.7031, 0.8184], ["La", 0.5376, 0.232, 0.1033], ["O", 0.2047, 0.4681, 0.2866], ["O", 0.9696, 0.8725, 0.0147], ["N", 0.9629, 0.9253, 0.5932], ["O", 0.1683, 0.8902, 0.4445], ["Ta", 0.819, 0.5129, 0.7675], ["O", 0.4118, 0.2822, 0.8985], ["La", 0.9982, 0.0176, 0.795], ["O", 0.2865, 0.1992, 0.6652], ["N", 0.3614, 0.6325, 0.9313], ["La", 0.3836, 0.5684, 0.1977], ["O", 0.1868, 0.943, 0.7156], ["O", 0.5568, 0.1439, 0.3704], ["Ta", 0.6232, 0.992, 0.3543], ["O", 0.7709, 0.5678, 0.6198], ["O", 0.9109, 0.0919, 0.9619], ["N", 0.7656, 0.0215, 0.4601], ["La", 0.8216, 0.2035, 0.5865], ["N", 0.7869, 0.3517, 0.7662], ["O", 0.1793, 0.8307, 0.9421], ["O", 0.4946, 0.4967, 0.5375], ["O", 0.9837, 0.5178, 0.7862], ["La", 0.9914, 0.0147, 0.3674], ["N", 0.2615, 0.2132, 0.4052], ["Ta", 0.8285, 0.2356, 0.8993], ["N", 0.6472, 0.9242, 0.9348], ["N", 0.406, 0.6832, 0.6532], ["O", 0.0581, 0.6406, 0.995], ["N", 0.7057, 0.8578, 0.6671], ["La", 0.1473, 0.6208, 0.4246], ["O", 0.9745, 0.317, 0.9561], ["N", 0.4479, 0.8053, 0.1283], ["Ta", 0.5259, 0.9371, 0.0571], ["N", 0.0147, 0.6832, 0.226], ["La", 0.12, 0.3152, 0.8307], ["Ta", 0.3781, 0.4482, 0.9197], ["O", 0.1491, 0.2663, 0.1636], ["La", 0.0542, 0.4701, 0.1001], ["O", 0.1273, 0.9251, 0.1914], ["La", 0.6967, 0.5235, 0.1275], ["La", 0.8086, 0.9613, 0.0893], ["O", 0.6764, 0.8186, 0.4107], ["O", 0.2631, 0.4719, 0.7715], ["La", 0.3124, 0.8801, 0.281], ["O", 0.9756, 0.2005, 0.4486], ["O", 0.4129, 0.3387, 0.2391], ["O", 0.7806, 0.3748, 0.4725], ["O", 0.2395, 0.724, 0.1371], ["O", 0.4237, 0.8639, 0.8967], ["Ta", 0.2609, 0.3099, 0.2768], ["O", 0.3363, 0.6968, 0.363], ["O", 0.7611, 0.7201, 0.1465], ["O", 0.2352, 0.4325, 0.9915], ["Ta", 0.0746, 0.7735, 0.0991], ["Ta", 0.8609, 0.7173, 0.2814], ["La", 0.1418, 0.2909, 0.5459], ["O", 0.249, 0.4837, 0.5407], ["O", 0.6732, 0.333, 0.2298], ["O", 0.0055, 0.473, 0.4644], ["N", 0.7983, 0.556, 0.3207], ["Ta", 0.3311, 0.7781, 0.9977]]}, "run_times": ["r²SCAN and HSE06 on the channel's crystal in our DFT code (8 atoms): 8 s on 16 vCPUs (Intel Xeon).", "melt, quench and vibrations of the glass with PET-MAD, 6 runs (93 atoms): 673 to 1,514 s each on 4 vCPUs (AMD EPYC, Intel Xeon).", "r²SCAN relaxation of the glass in our DFT code, 6 runs (93 atoms): 233 to 948 s each on 16 vCPUs (Intel Xeon).", "levels of the glass in our DFT code, once with HSE06 and twice with dielectric-dependent PBE0, 6 runs (93 atoms): 423 to 927 s each on 16 vCPUs (Intel Xeon).", "melt and quench of the insulator on the channel with PET-MAD, 10 runs (271 atoms): 993 to 2,870 s each on 16 vCPUs (AMD EPYC).", "r²SCAN relaxation of the stack in our DFT code, 10 runs (367 atoms): 257 to 875 s each on 16 vCPUs (Intel Xeon)."]}